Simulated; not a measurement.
{"material": "amorphous Fe₅₇Si₁₇B₁₄Ni₁₂", "nominal_atomic_percent": {"B": 14.0, "Fe": 57.0, "Ni": 12.0, "Si": 17.0}, "how_its_cells_were_made": "The learned potential PET-OMat-S 1.0 cooled 4 melts of about 100 atoms (starting temperature 2500 to 2700 K) at 68 to 73 K/ps, with its pressure corrected to DFT's, to 45% of their starting temperature, and then to 300 K in a few ps. VASP, in r²SCAN at one k-point, with collinear spin from a ferromagnetic start, then relaxed each glass's atoms and volume at 0 K. So fast a quench leaves more disorder than a real glass has, and the composition may really crystallise or unmix.", "cell": "Number 3 of 4. One cell's values scatter about the glass's.", "atoms_in_the_cell": {"B": 14, "Fe": 57, "Ni": 12, "Si": 17}, "structure": {"method": "A learned potential's quench, relaxed in r²SCAN by VASP.", "cubic_cell_side_angstrom": 10.264, "positions_angstrom": {"B": [[5.59, 1.39, 0.66], [7.17, 5.76, 1.16], [4.45, 8.46, 0.2], [3.29, 0.84, 7.7], [0.99, 1.05, 4.33], [0.28, 4.63, 6.1], [5.59, 8.61, 5.35], [8.49, 9.99, 5.91], [3.43, 5.41, 4.61], [8.09, 0.47, 2.85], [6.32, 2.78, 1.51], [0.54, 8.18, 4.21], [4.54, 3.92, 6.98], [1.82, 9.55, 1.79]], "Fe": [[5.48, 7.94, 8.64], [7.96, 10.0, 8.89], [7.92, 3.93, 0.57], [6.72, 0.08, 4.67], [9.86, 8.35, 9.36], [4.06, 1.52, 9.53], [3.54, 9.53, 9.05], [2.6, 1.94, 3.34], [6.01, 9.77, 0.18], [4.13, 2.59, 1.36], [6.71, 7.29, 4.26], [6.02, 0.88, 2.52], [2.48, 5.18, 6.41], [2.57, 0.82, 5.8], [8.28, 5.44, 6.07], [9.77, 4.9, 2.1], [7.47, 1.34, 6.91], [4.19, 9.47, 6.57], [8.88, 9.01, 3.75], [8.82, 9.27, 1.18], [0.23, 9.83, 5.43], [1.37, 1.52, 8.8], [8.13, 7.19, 2.09], [2.99, 2.85, 7.61], [9.04, 1.39, 4.7], [3.12, 7.93, 1.62], [7.81, 1.21, 0.84], [5.07, 1.87, 6.55], [9.1, 6.24, 0.1], [2.54, 5.7, 1.43], [1.55, 9.81, 7.61], [0.13, 5.92, 7.93], [4.5, 5.84, 7.67], [8.25, 7.18, 8.06], [6.58, 3.97, 7.38], [8.1, 2.63, 2.81], [6.82, 9.14, 6.83], [0.46, 7.87, 2.08], [3.52, 3.25, 5.21], [6.52, 5.68, 9.4], [2.28, 9.7, 3.67], [6.46, 2.43, 9.33], [8.91, 2.31, 9.01], [5.44, 4.92, 5.27], [3.94, 10.24, 1.5], [9.07, 3.22, 6.74], [8.56, 7.91, 5.81], [0.09, 0.31, 2.54], [5.71, 7.29, 1.26], [2.22, 6.96, 3.7], [9.36, 4.14, 4.45], [4.57, 8.76, 3.61], [4.18, 7.11, 5.61], [4.66, 6.31, 3.14], [1.91, 1.26, 1.01], [2.64, 7.52, 7.94], [1.04, 2.67, 5.69]], "Ni": [[0.34, 4.37, 10.0], [7.23, 5.02, 3.1], [9.95, 2.44, 1.02], [1.7, 3.59, 1.76], [2.09, 8.28, 5.71], [2.42, 5.28, 8.97], [1.58, 9.22, 10.19], [4.59, 3.98, 9.18], [1.58, 4.57, 4.07], [5.45, 4.69, 1.29], [0.44, 6.46, 5.45], [5.59, 3.03, 3.52]], "Si": [[0.19, 8.05, 7.12], [4.2, 6.26, 10.01], [8.53, 4.67, 8.61], [0.9, 3.73, 7.9], [6.4, 6.74, 6.66], [10.03, 0.45, 10.12], [1.19, 6.8, 10.13], [3.64, 4.17, 2.97], [5.67, 0.29, 8.24], [0.29, 2.67, 3.21], [9.11, 6.44, 3.92], [4.45, 0.9, 4.3], [6.71, 9.0, 2.5], [2.5, 3.29, 9.98], [7.22, 3.13, 5.14], [9.81, 0.97, 7.19], [7.46, 7.92, 10.09]]}}, "density": {"method": "The volume that VASP's r²SCAN gave after the learned potential's quench.", "known_error": "Against 31 measured amorphous metals it was 3% high on average, and its root-mean-square error in a change was 9%.", "g_per_cm3": 6.94}}